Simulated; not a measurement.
{"material": "amorphous Si₇₂La₂₈ oxide", "nominal_atomic_percent": {"La": 9.79, "O": 65.03, "Si": 25.17}, "how_its_cells_were_made": "The learned potential PET-MAD-S 1.6 cooled 6 melts of about 102 atoms (starting temperature 3700 to 4100 K) at 81 to 91 K/ps, with its pressure corrected to DFT's, to 45% of their starting temperature, and then to 300 K in a few ps. VASP, in r²SCAN+rVV10 without spin, then relaxed each glass's atoms and volume at 0 K. Springs kept the hot anions from pairing. So fast a quench leaves more disorder than a real glass has, and the composition may really crystallise or unmix.", "cells": 6, "density": {"method": "The volume that VASP's r²SCAN+rVV10 gave after the learned potential's quench.", "known_error": "It was 4% from the measured density (root mean square) in 45 oxide glasses and dense films.", "g_per_cm3": 3.58}, "thermal_conductivity": {"method": "Calculated by the harmonic theory of Allen and Feldman, in r²SCAN+rVV10 without spin, by our plane-wave PAW DFT code. That relaxed each cell's atoms again at its volume, to 0.003 eV/Å, and found its force constants by perturbation theory, at 500 eV and Γ. They were interpolated to 4×4×4 wavevectors, with the long-ranged forces of the Born charges. A mode's diffusivity sums its couplings to the others by the heat flux, and we gave that sum's delta function a Gaussian's standard deviation of 1.3 meV, which is four spacings of the lower half of the modes. The modes have Bose–Einstein statistics, and the structure is frozen at every temperature. Anharmonicity, the long free paths of sound waves, any electrons' heat and a film's interfaces are left out.", "known_error": "It usually reads low, and it failed its check on films. For about 55 bulk oxide glasses at room temperature, it gave a median 0.8 of the measured value, and 0.65 to 1.1 for eight in ten. About a quarter of those were measured as diffusivities, which we multiplied by our own heat capacities. For 19 oxide and nitride films the median was 0.8 too, but that range was 0.5 to 1.6, and it predicted the changes between one laboratory's films no better than assuming none. In–Zn and In–Ga–Zn oxides read 0.45 to 0.75, and no oxide of Hf or Zr could be checked. Other temperatures are nearly unchecked, and the cold values can be much lower still, as Si₃N₄'s was at 100 K.", "numerical_tests": "In tests on three to fourteen oxide cells each, other k-points, a higher cutoff or HSE06 moved the value at 300 K by under 2%. Twice the atoms moved Al₂O₃'s by 2%, and SiO₂'s by −1 ± 8%. VASP's force constants, with our own sum, agreed within 3% in two cells.", "cautions": ["Some of these results are doubtful; see the notes after them."], "at_300_k_w_per_m_k": 0.649, "its_standard_error_over_the_cells": 0.01, "by_cell_at_300_k_w_per_m_k": {"1": 0.619, "2": 0.688, "3": 0.675, "4": 0.626, "5": 0.629, "6": 0.655}, "thermal_diffusivity_at_300_k_mm2_per_s": 0.349, "by_temperature_w_per_m_k": {"100 K": 0.351, "150 K": 0.464, "200 K": 0.545, "250 K": 0.604, "300 K": 0.649, "400 K": 0.712, "500 K": 0.752, "600 K": 0.779}, "notes_on_the_results": {"cautions": ["In cells 2 and 3, some interpolated modes away from Γ are imaginary, and are left out."]}}, "minimum_thermal_conductivity": {"method": "Cahill and Pohl's formula, for comparison, with the speeds of sound from Voigt's averages of VASP's r²SCAN+rVV10 elastic constants. For those a learned potential proposed how the ions follow a strain.", "known_error": "For about 75 oxides and nitrides, the value at 300 K was a median 1.0 times the measured one, and 0.7 to 1.6 for eight in ten. Such cells' Young's moduli average about a fifth under the measured ones, so the speeds are probably a tenth low.", "longitudinal_and_transverse_speeds_km_per_s": [4.76, 2.71], "at_300_k_w_per_m_k": 0.87, "at_high_temperature_w_per_m_k": 0.95}, "thermodynamics": {"method": "Our harmonic sums over the same r²SCAN+rVV10 modes of our DFT code, at constant volume.", "known_error": "They weren't checked against measurements. They leave out anharmonicity, expansion, the glass transition and the configurational entropy.", "heat_capacity_j_per_g_k": {"100 K": 0.216, "150 K": 0.318, "200 K": 0.4, "250 K": 0.466, "300 K": 0.521, "400 K": 0.602, "500 K": 0.655, "600 K": 0.691}, "vibrational_entropy_at_300_k_j_per_k_and_mole_of_atoms": 17.3, "zero_point_energy_mev_per_atom": 90.9}, "vibrations": {"method": "Our sums over the same harmonic r²SCAN+rVV10 modes and Allen–Feldman diffusivities of our DFT code, with the cells pooled. A participation ratio is 1 where all atoms share a mode's energy equally.", "known_error": "They weren't checked against measurements. In four cells of various glasses, VASP's wavenumbers agreed within about 5 cm⁻¹ (root mean square). So small a cell describes the lowest band poorly, and overstates a localised mode's participation ratio.", "columns": ["per cent of the modes", "their mean diffusivity in mm²/s", "per cent of the conductivity at 300 K", "their mean participation ratio at Γ", "per cent of the infrared intensity at Γ, by the Born charges of every cell"], "by_wavenumber_per_cm": {"0 to 100": [9.3, 0.637, 25.8, 0.22, 0.8], "100 to 200": [15.2, 0.414, 26.6, 0.37, 3.9], "200 to 300": [12.6, 0.301, 14.9, 0.41, 5.1], "300 to 400": [12.3, 0.297, 12.7, 0.42, 5.6], "400 to 500": [12.0, 0.295, 10.7, 0.44, 10.8], "500 to 600": [6.3, 0.195, 3.3, 0.34, 3.8], "600 to 700": [4.0, 0.145, 1.2, 0.28, 2.6], "700 to 800": [5.1, 0.174, 1.5, 0.23, 4.3], "800 to 900": [3.5, 0.083, 0.4, 0.11, 8.1], "900 to 1000": [7.7, 0.145, 1.1, 0.15, 24.9], "1000 to 1100": [8.0, 0.223, 1.3, 0.21, 20.7], "1100 to 1200": [3.7, 0.239, 0.5, 0.11, 8.6], "1200 to 1300": [0.4, 0.104, 0.0, 0.02, 0.8]}}, "dielectric_response": {"method": "Perturbation theory in r²SCAN+rVV10 by our DFT code, on a shifted 2×2×2 mesh, with the ions' part from the harmonic modes at Γ. One soft mode can dominate that part in a cell, so these are medians over every cell.", "known_error": "These weren't themselves checked against measurements. In 356 oxide cells both constants were a median 2% above those of a method in VASP, whose static constant erred by about 25% against measured oxides. That one was 1.6 to 1.8 times too high for five of nine films with much La or Zr, and only 0.4 to 0.6 of the four highest measured constants, those of Nb₂O₅, SrTa₂O₆, LaLuO₃ and a bismuth borate.", "electronic_dielectric_constant": 2.76, "static_dielectric_constant": 8.97, "mean_born_charges_e": {"La": 3.91, "O": -1.85, "Si": 3.26}}, "run_times": ["r²SCAN+rVV10 relaxation, perturbation theory with a field and Allen–Feldman sums in our DFT code, 6 runs (100 to 103 atoms): 437 to 546 s each on 16 vCPUs (AMD EPYC)."]}